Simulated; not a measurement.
{"formula": "CsLaNb2O7", "space_group": "P4/mmm", "property": "large polarons", "method": {"name": "r²SCAN, by Fröhlich's model and Feynman's solution of it, from the band masses, the Born charges and the vibrations at Γ", "program": "dft", "known_error": "In our tests on six simple semiconductors and halides, the electrons' coupling lay within 20% of the value that follows from measurements in five (listed by Devreese, arXiv:cond-mat/0004497) and was half of it in CuCl (whose measured phonon we took from memory), and holes, edges of d or f bands and compounds of Pb, Bi or Po weren't tested."}, "notes": ["Masses are in electron masses, at the polar phonons' energy from each band edge, and α is the Fröhlich coupling. The model leaves out short-range forces, which can trap a carrier whatever its α.", "The remaining notes are on the crystal's structure and ground state.", "The gap in r²SCAN is typically 20 to 30% too narrow, by our tests."], "values": {"electron_frohlich_coupling": null, "electron_polaron_binding_meV": null, "electron_polaron_mass_m_e": null, "hole_frohlich_coupling": 6.77, "hole_polaron_binding_meV": null, "hole_polaron_mass_m_e": null, "mean_longitudinal_polar_phonon_meV": 57}, "structure": {"cell": {"a": 3.901, "c": 11.359}, "sites": [["Cs", "1a", 0, 0, 0], ["La", "1b", 0, 0, 0.5], ["Nb", "2h", 0.5, 0.5, 0.3002], ["O", "1d", 0.5, 0.5, 0.5], ["O", "2h", 0.5, 0.5, 0.1441], ["O", "4i", 0, 0.5, 0.3372]], "relaxed_in": "r²SCAN", "starting_structure": "a measured one from the Crystallography Open Database"}, "ground_state": {"method": "r²SCAN", "program": "dft", "energy_above_hull_meV_per_atom": 10, "magnetic_order": "none"}, "notes_on_the_results": {"notes": ["ε∞ is 4.25 and ε₀ is 88.0, and 1/ε∞ − 1/ε₀, as a mean over directions, is 0.220. The longitudinal polar modes that screen most lie between 26 and 109 meV. One mean stands for them only roughly.", "Electrons, at Γ: the conductivity mass is 0.57, and α uses ⟨√m⟩² = 0.87. Summed over the polar modes, α is 3.52, and with a mean phonon of 52 meV the length √(ħ/2mω) is 9.2 Å. The polaron is bound by 193 meV, and its mass is 2.2. With the band's anisotropy, the coupling adds to the polaron's mass, to first order, as α = 5.10 would in a round band. By direction and band, the masses run from about 0.37 to 110 or more, so one mass stands for them only roughly. The conductivity mass and the polaron's mass are unsure, since they depend on how the band is interpolated and averaged between the calculated directions. None of these numbers for the electrons counts as a value, since in r²SCAN another valley at Z, or a flat stretch of the band, lies within 0.05 eV of their edge, and the model leaves that out.", "Holes, at M: the conductivity mass is 3.1, and α uses ⟨√m⟩² = 3.3, over 2 bands. Summed over the polar modes, α is 6.77, and with a mean phonon of 54 meV the length √(ħ/2mω) is 4.6 Å. The polaron is bound by 417 meV, and its mass is 65. With the band's anisotropy, the coupling adds to the polaron's mass, to first order, as α = 8.44 would in a round band. The bands' mixing, which is left out, would make the polaron heavier. By direction and band, the masses run from about 0.60 to 39 or more, so one mass stands for them only roughly. The polaron's binding and mass count as no value, since so strongly coupled a carrier may well trap itself and hop, which a large polaron's model doesn't describe.", "Each band within 0.12 eV of an edge is calculated out to 0.4 Å⁻¹ from it, and interpolated smoothly between the calculated directions. The conductivity mass is from the carriers' mean squared speed in those bands, by Boltzmann's weights. Their kT is set to two fifths of the phonons' energy, so that a parabolic band's current would be carried at that energy.", "For the coupling and the range of masses, a band is taken as a parabola in each direction, which understates α and the polaron's mass where it flattens further out. Where it doesn't reach the phonons' energy, the parabola is fitted where it comes nearest to that, and is rough. In the coupling, a split-off band counts by its Boltzmann factor at 300 K, or is left out if it's over 0.04 eV away and flat in some direction. A polaron's mass is the conductivity mass times the factor that Feynman's whole solution gives for the ellipsoid that best fits its band."]}, "run_times": {"this_property": ["r²SCAN DFPT Γ-point phonons, permittivity and Born charges with their ground state (11 atoms, 100 k-points, 400-point k-mesh for the field's response in a reduced basis): 3.0 min on 16 vCPUs (Intel Xeon).", "r²SCAN single point with band energies, 4 runs (11 atoms, 50 k-points): from 3 s (bands at 3 k-points) to 9 s (bands at 49 k-points) on 4 vCPUs (Intel Xeon), summing to 25 s.", "Together these used 50 vCPU-minutes."]}}